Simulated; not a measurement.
{"formula": "RuSi2", "space_group": "Cmce", "property": "surface energy and band edges", "of": {"face": "(1 1 0)", "termination": "Si, with Si at 0.12 Å and Si at 0.46 Å beneath it as cut"}, "method": {"name": "r²SCAN on a slab, with HSE06 for the band edges that are marked so", "program": "dft", "known_error": "In our tests on ten faces, ionisation energies were on average 0.4 eV off in HSE06 and 0.8 in r²SCAN, and up to 1.1 and 1.7 too low (MgO), and seven faces' affinities 0.3 and 0.4 eV off on average, and up to 0.9 and 1.2; the surface energy is untested."}, "notes": ["The band edges given are the crystal's own.", "Broken Si–Si bonds may be left dangling, and a face that rebonds can have a far lower energy and other band edges.", "The surface stress is rough: in our test on one face of a metal, it went from 0.8 to 1.9 N/m with the mesh and the thickness.", "The cut breaks 15.1 Ru–Si (2.44 to 2.49 Å), 11.3 Si–Si (2.56 to 2.60 Å) and 3.8 Ru–Ru (3.05 Å) bonds per nm², for the two new faces together.", "The slab is bare and stoichiometric. A learned potential (PET-OMat) chose its cut and starting positions, from which r²SCAN relaxed it, with its middle held. A reconstruction may have been missed.", "The remaining notes are on the crystal's structure and ground state.", "In an intermetallic compound, boride, carbide or silicide of a transition metal, the gap in r²SCAN can be too wide as well as too narrow."], "caution": "Some of these results are doubtful; see the notes after them.", "structure": {"cell": {"a": 10.136, "b": 8.071, "c": 8.172}, "sites": [["Ru", "8d", 0.2148, 0, 0], ["Ru", "8f", 0, 0.1887, 0.1829], ["Si", "16g", 0.1269, 0.0508, 0.7248], ["Si", "16g", 0.1277, 0.2227, 0.4441]], "relaxed_in": "r²SCAN", "starting_structure": "a calculated one from the Materials Project", "slab": {"atoms": 72, "thickness_A": 18.9, "surface_cell": {"a": 6.48, "b": 8.17, "gamma": 90.0}}}, "values": {"surface_energy_J_per_m2": 1.6, "ionisation_energy_eV": 4.67, "electron_affinity_eV": 3.89, "ionisation_energy_hse06_eV": 4.77, "electron_affinity_hse06_eV": 3.65, "work_function_eV": 4.95, "gap_at_face_eV": 0.0, "tensile_surface_stress_averaged_over_directions_N_per_m": 0.4, "outer_atoms_move_out_from_slab_middle_A": {"Si": -0.24}}, "ground_state": {"method": "r²SCAN", "program": "dft", "energy_above_hull_meV_per_atom": 0, "magnetic_order": "none"}, "notes_on_the_results": {"notes": ["The face has states of its own at the Fermi level. Moments or a larger reconstruction could open a gap and lower the energy.", "In the slab's middle the Fermi level lies 0.3 eV under the crystal's gap. In a thick crystal, charge would pass between the face and the inside and bend the bands, so the ionisation energy and the affinity may be too low by about as much.", "The band edges in HSE06 rest on its gap for the crystal, of 1.12 eV. In our tests on eight semiconductors of Ru or Ir, HSE06's gaps were 0.3 eV wider than measured on average, and r²SCAN's were the nearer in six.", "HSE06 was run on a mesh that is coarse for a slab with no gap, so its band edges are less sure."]}, "run_times": {"this_property": ["The learned potential PET-OMat, first guess at the structure, which DFT may not use (24 atoms): 10 s on 4 vCPUs (AMD EPYC).", "The learned potential PET-OMat, screening and relaxations of candidate slabs, 4 runs: from 62 s (at most 128 atoms, 1 face) to 6.8 min (at most 128 atoms, 12 faces) on 16 vCPUs (AMD EPYC), summing to 13 min.", "r²SCAN relaxation in a fixed cell, 11 runs (cell with vacuum): from 25 s (48 atoms, 12 k-points, 5 steps) to 4.6 min (72 atoms, 36 k-points, 8 steps) on 16 vCPUs, summing to 16 min.", "r²SCAN single point, 17 runs: from 9 s (24 atoms, 5×5×5 k-mesh) to 4.5 min (72 atoms, 81 k-points, cell with vacuum) on 16 vCPUs, summing to 27 min.", "r²SCAN single point, 3 runs: from 42 s (24 atoms, 112 k-points) to 1.8 min (24 atoms, 693 k-points) on 4 vCPUs (AMD EPYC), summing to 3.3 min.", "HSE06 single point with band energies (24 atoms, 64 k-points, bands at 4 k-points): 58 s on 16 vCPUs (Intel Xeon 6975P-C).", "r²SCAN single point with band energies (24 atoms, 64 k-points, bands at 1 k-point): 17 s on 4 vCPUs (AMD EPYC).", "r²SCAN single point with band energies (96 atoms, 16 k-points, bands at 16 k-points, cell with vacuum): 2.4 min on 16 vCPUs (AMD EPYC).", "HSE06 single point, 4 runs (cell with vacuum): from 26 min (72 atoms, 4 k-points) to 49 min (48 atoms, 16 k-points) on 16 vCPUs (AMD EPYC), summing to 2.6 h.", "Together these used 57 vCPU-hours.", "These runs were for 4 cuts of its faces together."]}}